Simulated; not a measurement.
{"formula": "In2Ti3Se6", "space_group": "P-1", "property": "band gap", "method": {"name": "HSE06, without phonons or spin–orbit coupling", "program": "dft", "known_error": "In our tests on 44 magnetic insulators of 3d metals, HSE06 missed the measured gap, mostly an edge of absorption, by 0.7 eV on average, and was usually too wide."}, "notes": ["Whether the gap is direct is judged in the zone of the magnetic cell, which is twice as large as the crystal's primitive cell and folds its bands.", "HSE06 can hold up moments and open a false gap in a compound that is really a metal, as many with one d electron or a mixed valence are.", "HSE06 with spin–orbit coupling isn't set up here for magnets.", "Spin–orbit coupling, which is left out, may change this gap.", "The remaining notes are on the crystal's structure and ground state.", "Without a U, r²SCAN can turn an insulating sulfide or selenide with moments into a metal, as r²SCAN did GaV₄S₈ in our tests, though most such metals had no gap in HSE06 either.", "r²SCAN can give a metal moments that are too large, or that the real one lacks, and can choose the wrong order."], "caution": "The crystal's structure or ground state is in some doubt; see the notes after the results.", "values": {"band_gap_eV": 0.11, "gap_type": "indirect", "least_direct_gap_eV": 0.67, "band_gap_with_spin_orbit_eV": null, "sizes_of_the_largest_moments_within_atomic_spheres_μB": {"Ti": 0.73}}, "structure": {"cell": {"a": 6.36, "b": 6.362, "c": 7.927, "alpha": 73.87, "beta": 82.18, "gamma": 60.26}, "sites": [["In", "2i", 0.3184, 0.834, 0.4914], ["Ti", "1a", 0, 0, 0], ["Ti", "2i", 0.3621, 0.3017, 0.9999], ["Se", "2i", 0.0019, 0.2694, 0.1881], ["Se", "2i", 0.3252, 0.0787, 0.7909], ["Se", "2i", 0.3356, 0.5933, 0.1962]], "relaxed_in": "r²SCAN", "starting_structure": "a calculated one from the Alexandria database"}, "ground_state": {"method": "r²SCAN", "program": "dft", "energy_above_hull_meV_per_atom": 53, "band_gap_eV": 0.0, "magnetic_order": "antiferromagnetic", "kind_of_order_is_decided_in_this_method": false}, "notes_on_the_results": {"notes": ["The remaining notes are on the crystal's structure and ground state.", "The crystal's relaxation began in space group C2/m with 11 atoms in the primitive cell, and didn't keep that symmetry.", "The magnetic order is undecided, since the lowest states are too close to rank with confidence.", "Against the structure on which the magnetic orders were first compared, the lowest one's relaxation shifts atoms by up to 0.12 Å."]}, "run_times": {"this_property": ["HSE06 single point with band energies, 3 runs (22 atoms, 24 k-points, bands at 7 k-points, spin-polarised): 79 s to 1.7 min each on 32 vCPUs (AMD EPYC), summing to 4.6 min.", "PBEsol+U single point, 6 runs (22 atoms, 6 k-points, spin-polarised): 10 to 28 s each on 4 vCPUs, summing to 1.9 min.", "PBEsol+U search for the lowest filling of the orbitals (22 atoms, 6 k-points, spin-polarised, light settings): 8.5 min on 4 vCPUs (Intel Xeon).", "Together these used 3.1 vCPU-hours."]}}